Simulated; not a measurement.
{"formula": "ScZrFe2Si2C", "space_group": "Cm", "property": "magnetic moments under pressure", "method": {"name": "r²SCAN, from cells of slightly less and more volume with the shape and atoms relaxed, at 0 K", "program": "dft", "known_error": "In our tests of r²SCAN on three strongly magnetic metals, the net moment's fall with pressure was within 12% of the measured one in two of them, but three times too small in YFe₂, and in 29 crystals whose d ln m/d ln V was 1 or more, another meta-GGA found no magnetic order in half, and typically differed by a factor of two in the rest."}, "notes": ["The remaining notes are on the crystal's structure and ground state.", "r²SCAN puts the magnetic metals Cr, Fe and Co too low in energy beside many of their compounds, so one that has been made can seem unstable, most of all where that element is among its competing phases."], "caution": "The crystal's structure or ground state is in some doubt; see the notes after the results.", "structure": {"cell": {"a": 10.129, "b": 3.729, "c": 6.425, "beta": 128.12}, "sites": [["Sc", "2a", 0, 0, 0], ["Zr", "2a", 0.1222, 0, 0.5823], ["Fe", "2a", 0.3555, 0, 0.1907], ["Fe", "2a", 0.7652, 0, 0.3881], ["Si", "2a", 0.4089, 0, 0.5967], ["Si", "2a", 0.7126, 0, 0.9837], ["C", "2a", 0.5609, 0, 0.2915]], "relaxed_in": "r²SCAN", "starting_structure": "a calculated one from the Open Quantum Materials Database"}, "values": {"log_moment_slope_with_log_volume": 19.7, "hydrostatic_bulk_modulus_GPa": 122}, "ground_state": {"method": "r²SCAN", "program": "dft", "energy_above_hull_meV_per_atom": 87, "magnetic_order": "antiferromagnetic"}, "notes_on_the_results": {"notes": ["With 2% less and more volume (steps of 0.02 in ln V), and the shape and atoms relaxed, in the same magnetic order, the pressure changes by +2.53 and −2.36 GPa, which is a bulk modulus of 122 GPa. Each 1% of volume changes a by 0.41%, b by 0.13% and c by 0.44%, and the angles too.", "The integral of the spin density's size, which is 0.33 μB per atom, changes by −48.47% when squeezed and by +30.23% when stretched, so d ln m/d ln V is 19.68.", "The remaining notes are on the crystal's structure and ground state.", "DFT often gives a metal weak moments that the real one lacks, so this one's may not be real."]}, "run_times": {"this_property": ["r²SCAN relaxation in a fixed cell, 13 runs (14 atoms, 567 k-points, spin-polarised): from 2.0 min to 5.0 min (both of those: 3 steps) on 16 vCPUs, summing to 47 min."]}}